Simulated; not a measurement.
{"formula": "NaHf2(AsO4)3", "space_group": "R-3c", "property": "spin–orbit splittings at the band edges", "method": {"name": "r²SCAN with spin–orbit coupling", "program": "dft", "known_error": "In our tests on 11 semiconductors with no atom heavier than tellurium, r²SCAN's split-off energies were typically 5% under the measured ones (in Carrier and Wei, arXiv:cond-mat/0403409), while its gaps are usually too narrow, and its spin splittings have had only one test against measurement (Sakano et al., arXiv:1205.3005)."}, "notes": ["The bands, and so the gap, were made self-consistent with spin–orbit coupling, with no atom moved.", "The crystal has an inversion, which with time reversal keeps every level twofold, so no band's spins are split.", "The remaining notes are on the crystal's structure and ground state.", "The gap in r²SCAN is typically 20 to 30% too narrow, by our tests."], "structure": {"cell": {"a": 9.168, "c": 22.932}, "sites": [["Na", "6b", 0, 0, 0], ["Hf", "12c", 0, 0, 0.1426], ["As", "18e", 0.2909, 0, 0.25], ["O", "36f", 0.0111, 0.1923, 0.1902], ["O", "36f", 0.0227, 0.1838, 0.9166]], "relaxed_in": "r²SCAN", "starting_structure": "a calculated one from the Materials Cloud three-dimensional crystals database, as copied in the data set Massive Atomic Diversity"}, "values": {"r²SCAN_gap_without_the_coupling_eV": 4.97, "r²SCAN_gap_with_the_coupling_eV": 4.97, "valence_top_at": "Γ", "conduction_bottom_at": "Γ", "valence_spin_splitting_meV": 0, "valence_spin_splitting_coefficient_α_eV_Å": 0, "conduction_spin_splitting_meV": 0, "conduction_spin_splitting_coefficient_α_eV_Å": 0}, "ground_state": {"method": "r²SCAN", "program": "dft", "energy_above_hull_meV_per_atom": 0, "magnetic_order": "none"}, "notes_on_the_results": {"notes": ["Without the coupling, neither edge is a threefold level that lies clear of the other bands, so no split-off energy is given."]}, "run_times": {"this_property": ["r²SCAN+SOC single point with band energies (36 atoms, 16 k-points, with a search for the band edges over many further k-points): 25 s on 16 vCPUs (AMD EPYC)."]}}